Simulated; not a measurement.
{"about": "The threshold displacement energy is the least kinetic energy that one atom of a crystal has to be given for a defect to be left behind. It decides which ions and electrons damage the crystal in plasma etching, ion implantation and electron microscopy, and it depends strongly on the direction of the kick.", "case": "Ga, bonded to 4 Sb, in GaSb (zinc blende structure), kicked in one direction (random direction 3, along [−1 −0.72 0.65], 11° from pointing at a bonded neighbour)", "series": ["Displacing Ga, bonded to 4 Sb, in GaSb (zinc blende structure), as the kick's direction (indexed in cubic axes) changes", "Displacing an atom A, bonded to 4 X, in crystals AX of the zinc blende structure, with the kick's direction fixed (random direction 3, along [−1 −0.72 0.65], 11° from pointing at a bonded neighbour), as the crystal changes"], "method": "Born–Oppenheimer molecular dynamics in r²SCAN, in VASP (plane waves to 300 eV, the PAW files Ga, Sb, one mean-value k-point, no spin, and Gaussian smearing of 0.1 eV), in a cell of 144 atoms at the lattice constants of r²SCAN. One atom of the relaxed crystal is given the kick, and our own velocity Verlet integrator moves the atoms on VASP's forces. Friction on the half of the atoms that lie farthest from the kick stands in for the rest of the crystal. A trajectory ends once every atom is back on a site of its own element, though not necessarily its first one, or once the damage has stopped changing. What is left is then relaxed, and counts as damage if an atom is still out of place and the cell lies over 0.5 eV above the perfect one. The kick is raised in strides of 20%, or more while no atom gets far, and the first stride that leaves damage is halved. Where an atom first went over 1.8 bonds and came back, at under two thirds of the threshold, the kicks 9.5% on either side are tried too.", "limits": "The nuclei are classical and start at rest, with no thermal or zero-point motion, which would blur the threshold. The electrons stay in their lowest state without spin, so excited states and doping play no part. The cell as a whole is neutral, though a vacancy and an interstitial in it can take opposite charges. Damage counts as lasting if it's still there at the end, however small the barrier to its healing, so much of it may not survive at room temperature. A stronger kick doesn't always leave more damage, and a narrow window of damage can be missed between the kicks that were tried, or below them.", "tests_of_the_method": "The cell's size, the friction and the rules for ending a trajectory were tested without DFT, on 180 thresholds in eight classical models of Si, diamond, SiC, GaN, CdTe, quartz and MgO, against longer runs in cells of about 4,000 atoms with no friction, and with the damage relaxed in both. Of the thresholds for any damage, 60% were the same and 86% within 20%, but 8% differed by over a factor of 1.5, and those for a vacancy and an interstitial did about as well. In the same models a search in steps of 9.5% found a lower window of damage in a tenth of the cases, a median 30% lower. The PAW files' errors at short range are from two free atoms' energy in r²SCAN, in VASP at 400 eV, less that with all electrons, in PySCF. Of 24 relaxed vacancy–interstitial pairs that were drawn at random (in Al2O3, AlN, GaAs, Ge, MgO, Si3N4, SiC, SiGe, SiO2), and run for 0.5 ps at about 250 K, 24 lasted. ", "lab_check": "In tetrahedral semiconductors this method passed its check against measurements. It sets r²SCAN's least threshold for a vacancy and an interstitial, over 10 to 16 directions, against one study's least threshold for each atom, as measured by irradiation with electrons: Si in Si, 10.4 against 12.9 eV (−19%, Loferski and Rappaport, Phys. Rev. 111, 432 (1958)); Ge in Ge, 9.52 against 14.5 eV (−34%, Loferski and Rappaport, Phys. Rev. 111, 432 (1958)); C in diamond, 31.1 against 35 eV (−11%, Phys. Rev. B 14, 3690 (1976)); C in SiC (3C), 18 against 21 eV (−14%, Limoge, C. R. Physique 9, 370 (2008)); As in GaAs, 10.4 against 10 eV (+4%, Barry et al., IEEE Trans. Nucl. Sci. 37, 1726 (1990)); P in InP, 10.4 against 8 eV (+30%, Massarani and Bourgoin, Phys. Rev. B 34, 2470 (1986)); Ga in GaN, 23.7 against 19 eV (+25%, IEEE Trans. Nucl. Sci. (2002)). The median error is 19%, against a pass mark of 25%. Of the 13 pairs whose measured values differ by a factor of 1.5 or more, 11 are in the right order, against a mark of 80%, and the error in their log ratios is 32% of those ratios' size, against a mark of 50%. Our rule for an empty site was changed after InP's first results had been seen. That is 7 of the 14 atoms that were planned, and the rest were left out for their cost and their little use in chips. Indium in InP wasn't among them, as its two measurements disagree (3 to 4 eV, and 6.7), but our 10.4 eV is at least 55% over both, and with 6.7 the pairs' order would just miss its mark. Our damage may be among any element and has to last only a picosecond or less, whereas a measurement is put down to one element, and sees only defects that last far longer.", "crystal_in_r²SCAN": {"name": "GaSb (zinc blende structure)", "axes_in_which_directions_are_indexed_Å": {"a": [6.133, 0.0, 0.0], "b": [0.0, 6.133, 0.0], "c": [0.0, 0.0, 6.133]}, "volume_per_atom_Å³": 28.84, "masses_Da": {"Ga": 69.72, "Sb": 121.76}, "shortest_distance_between_the_supercell's_images_Å": 17.9, "the_struck_atom's_bonds_Å": {"Sb": [2.66, 2.66, 2.66, 2.66]}, "the_struck_atom's_Bader_charge": 0.31, "mean_Bader_charges": {"Ga": 0.31, "Sb": -0.31}}, "direction": {"name": "random direction 3, along [−1 −0.72 0.65], 11° from pointing at a bonded neighbour", "unit_vector": [-0.719, -0.515, 0.467], "atoms_near_its_line": [{"element": "Sb", "ahead_Å": 2.61, "aside_Å": 0.5}, {"element": "Ga", "ahead_Å": 3.64, "aside_Å": 2.36}, {"element": "Ga", "ahead_Å": 3.78, "aside_Å": 2.12}]}, "threshold_displacement_energy_in_r²SCAN": {"for_any_lasting_damage": {"eV": 15.0, "between_eV": [14.3, 15.7]}, "for_a_vacancy_and_an_interstitial": {"eV": 15.0, "between_eV": [14.3, 15.7]}, "about": "Each is the middle of the two kicks that it lies between. The second needs an empty site: one that is left over when as many sites as possible are each given an atom of their own, within 0.8 of their shortest bond, or 0.65 for an atom of another element that has a nearer site. The second is usually sought up to three times the first, or 153 eV. The first also counts switched bonds and swapped atoms, if they cost over 0.5 eV. Either counts damage among any of the crystal's elements, and not only the struck one."}, "kicks_tried_in_r²SCAN": [{"kick_eV": 6.91, "outcome": "no damage: the crystal healed", "farthest_move_of_the_struck_atom_Å": 0.89, "most_kinetic_energy_of_another_atom_eV": 4.1, "fs": 334, "steps": 55, "drift_in_energy_as_percent_of_the_kick": 0.3}, {"kick_eV": 8.29, "outcome": "no damage: the crystal healed", "farthest_move_of_the_struck_atom_Å": 0.95, "most_kinetic_energy_of_another_atom_eV": 5.1, "fs": 326, "steps": 56, "drift_in_energy_as_percent_of_the_kick": 0.1}, {"kick_eV": 9.95, "outcome": "no damage: the crystal healed", "farthest_move_of_the_struck_atom_Å": 1.01, "most_kinetic_energy_of_another_atom_eV": 6.2, "fs": 335, "steps": 60, "drift_in_energy_as_percent_of_the_kick": -0.1}, {"kick_eV": 11.9, "outcome": "no damage: the crystal healed as it was relaxed", "farthest_move_of_the_struck_atom_Å": 2.81, "most_kinetic_energy_of_another_atom_eV": 7.6, "fs": 876, "steps": 135, "drift_in_energy_as_percent_of_the_kick": -0.3}, {"kick_eV": 14.3, "outcome": "no damage: the crystal healed", "farthest_move_of_the_struck_atom_Å": 3.37, "most_kinetic_energy_of_another_atom_eV": 9.3, "fs": 978, "steps": 154, "drift_in_energy_as_percent_of_the_kick": -0.4}, {"kick_eV": 15.7, "outcome": "damage (empty sites: 1 Ga; atoms between sites or sharing one: 1 Sb; atoms on another element's site: 1 Ga)", "farthest_move_of_the_struck_atom_Å": 4.3, "most_kinetic_energy_of_another_atom_eV": 10.2, "stored_energy_eV": 5.91, "fs": 944, "steps": 154, "drift_in_energy_as_percent_of_the_kick": -0.1}, {"kick_eV": 17.2, "outcome": "damage (empty sites: 1 Ga; atoms between sites or sharing one: 1 Sb; atoms on another element's site: 1 Ga)", "farthest_move_of_the_struck_atom_Å": 4.5, "most_kinetic_energy_of_another_atom_eV": 11.3, "stored_energy_eV": 5.91, "fs": 1037, "steps": 170, "drift_in_energy_as_percent_of_the_kick": -0.5}], "course_of_the_weakest_damaging_kick_in_r²SCAN": {"kick_eV": 15.7, "columns": ["fs", "the struck atom's distance from its site, Å", "its kinetic energy, eV", "the cell's potential energy, eV"], "rows": [[6.44, 0.42, 14.64, 1.04], [8.21, 0.53, 13.81, 1.85], [11.93, 0.75, 10.95, 4.55], [19.01, 1.06, 3.24, 10.08], [28.6, 1.15, 1.92, 4.5], [40.0, 1.11, 2.78, 2.46], [57.52, 1.11, 0.93, 5.7], [88.48, 0.96, 0.93, 7.6], [134.47, 0.9, 0.54, 10.58], [194.47, 1.49, 0.8, 12.14], [292.17, 3.1, 1.12, 11.84], [435.47, 3.43, 1.13, 9.29], [651.74, 1.86, 0.19, 10.35]], "highest_potential_energy": {"eV": 12.79, "as_percent_of_the_kick": 81, "fs": 236.8, "the_struck_atom's_distance_from_its_site_Å": 2.13}, "most_kinetic_energy_of_another_atom": {"element": "Sb", "eV": 10.24, "fs": 37.2}, "closest_approaches_Å": {"Ga–Ga": 2.13, "Ga–Sb": 1.74, "Sb–Sb": 2.52}, "error_of_the_PAW_files_for_two_free_atoms_that_close_as_percent_of_the_kick": {"Ga–Ga": 0.0, "Ga–Sb": -3.6}}, "what_it_leaves_in_r²SCAN": {"kick_eV": 15.7, "the_struck_atom_ends": "on a site of Sb, 2.9 Å from its start", "empty_sites": [{"element": "Ga", "from_the_struck_atom's_site_Å": 0.0}], "atoms_out_of_place": 2, "those_atoms": [{"atom": "another Sb (number 3)", "moved_Å": 5.27, "nearest_site": "Ga", "from_that_site_Å": 2.62, "from_the_nearest_empty_site_or_its_periodic_image_Å": 7.93, "neighbours_Å": [["Ga", 2.87], ["Ga", 2.89], ["Ga", 2.89], ["Ga", 2.95], ["Sb", 3.13], ["Sb", 3.14], ["Sb", 3.16], ["Sb", 3.16]]}, {"atom": "the struck Ga (number 0)", "moved_Å": 2.94, "nearest_site": "Sb", "from_that_site_Å": 0.28, "from_the_nearest_empty_site_or_its_periodic_image_Å": 2.94, "neighbours_Å": [["Ga", 2.42], ["Ga", 2.43], ["Ga", 2.43]]}], "atoms_that_took_a_like_atom's_site": 0, "stored_energy_eV": 5.91, "stored_as_percent_of_the_kick": 38}, "energies_by_method": {"about": "Single points in VASP, without spin, on the r²SCAN structures from the kick of 15.7 eV, each less the perfect cell's energy in the same method. They show how far the methods agree on the energies behind the threshold, and aren't thresholds themselves.", "potential_energy_of_its_highest_frame": {"r²SCAN": {"eV": 12.8}, "PBEsol": {"eV": 10.83, "percent_over_r²SCAN": -15.3}, "RPBE": {"eV": 11.13, "percent_over_r²SCAN": -13.0}, "HSE06": {"eV": 13.42, "percent_over_r²SCAN": 4.9}, "with_other_settings": {"r²SCAN on four k-points": {"eV": 12.78, "percent_over_r²SCAN": -0.1}}, "the_methods_agree_on_its_sign": true}, "energy_stored_in_the_relaxed_damage": {"r²SCAN": {"eV": 5.91}, "PBEsol": {"eV": 4.83, "percent_over_r²SCAN": -18.2}, "RPBE": {"eV": 4.85, "percent_over_r²SCAN": -17.9}, "HSE06": {"eV": 6.36, "percent_over_r²SCAN": 7.7}, "with_other_settings": {"r²SCAN on four k-points": {"eV": 5.9, "percent_over_r²SCAN": -0.2}}, "the_methods_agree_on_its_sign": true}, "spin": "In r²SCAN, a start from parallel moments on the atoms around the damage finds no lower state with spin."}, "projectiles_from_r²SCAN's_threshold_for_any_damage": {"about": "The least energy with which each could hand a free atom of this element 15.0 eV, in one head-on collision. These aren't a real ion's thresholds: it loses energy on its way in and pushes on several atoms at once, but in a compound can hand on more by way of another element's atom.", "ions_eV": {"H": 267.0, "He": 73.0, "B": 32.3, "F": 22.3, "Ar": 16.2, "As": 15.0, "Xe": 16.6}, "electron_keV": 354.0}, "doubts": ["Some of these results are doubtful; see the notes after them."], "structures": {"about": "Lengths are in Å, positions are Cartesian, and atoms are counted from 0.", "primitive_cell": {"symbols": ["Ga", "Sb"], "cell": [[0.0, 3.0667, 3.0667], [3.0667, 0.0, 3.0667], [3.0667, 3.0667, 0.0]], "positions": [[3.0667, 0.0, 3.0667], [1.5333, 1.5333, 1.5333]]}, "struck_atom_of_the_primitive_cell": 0, "supercell_in_primitive_vectors": [[-5, 2, 2], [-2, 5, -1], [2, 1, -5]], "struck_atom_of_the_supercell": {"number": 0, "starts_at": [18.4, -12.267, 0.0]}, "supercell_after_the_kick_of_15.7_eV": {"symbols": ["Ga", "Sb", "Ga", "Sb", "Ga", "Sb", "Ga", "Sb", "Ga", "Sb", "Ga", "Sb", "Ga", "Sb", "Ga", "Sb", "Ga", "Sb", "Ga", "Sb", "Ga", "Sb", "Ga", "Sb", "Ga", "Sb", "Ga", "Sb", "Ga", "Sb", "Ga", "Sb", "Ga", "Sb", "Ga", "Sb", "Ga", "Sb", "Ga", "Sb", "Ga", "Sb", "Ga", "Sb", "Ga", "Sb", "Ga", "Sb", "Ga", "Sb", "Ga", "Sb", "Ga", "Sb", "Ga", "Sb", "Ga", "Sb", "Ga", "Sb", "Ga", "Sb", "Ga", "Sb", "Ga", "Sb", "Ga", "Sb", "Ga", "Sb", "Ga", "Sb", "Ga", "Sb", "Ga", "Sb", "Ga", "Sb", "Ga", "Sb", "Ga", "Sb", "Ga", "Sb", "Ga", "Sb", "Ga", "Sb", "Ga", "Sb", "Ga", "Sb", "Ga", "Sb", "Ga", "Sb", "Ga", "Sb", "Ga", "Sb", "Ga", "Sb", "Ga", "Sb", "Ga", "Sb", "Ga", "Sb", "Ga", "Sb", "Ga", "Sb", "Ga", "Sb", "Ga", "Sb", "Ga", "Sb", "Ga", "Sb", "Ga", "Sb", "Ga", "Sb", "Ga", "Sb", "Ga", "Sb", "Ga", "Sb", "Ga", "Sb", "Ga", "Sb", "Ga", "Sb", "Ga", "Sb", "Ga", "Sb", "Ga", "Sb", "Ga", "Sb"], "cell": [[12.2667, -9.2, -9.2], [12.2667, -9.2, 9.2], [-12.2667, -9.2, 9.2]], "positions": [[16.72, -13.97, 1.7], [17.03, -10.94, -1.3], [18.44, -15.17, 2.91], [13.81, -16.83, 4.57], [18.42, -18.44, 6.16], [16.98, -16.83, 4.56], [21.47, -15.32, 6.12], [19.97, -13.79, 4.58], [18.42, -21.5, 9.23], [16.88, -19.96, 7.7], [12.28, -9.19, -3.09], [10.73, -7.66, -4.6], [12.33, -12.22, -0.05], [10.74, -10.71, -1.56], [15.4, -9.25, -0.11], [13.8, -7.67, -1.54], [12.15, -15.18, 2.91], [10.64, -13.68, 1.42], [15.52, -12.22, 2.87], [13.82, -10.69, 1.51], [12.12, -18.56, 6.27], [10.67, -16.86, 4.6], [15.5, -15.2, 6.26], [13.87, -13.7, 4.54], [18.44, -12.23, 6.07], [16.87, -10.7, 4.58], [12.25, -21.5, 9.24], [10.58, -20.04, 7.78], [15.37, -18.44, 9.24], [13.8, -16.87, 7.73], [18.44, -15.35, 9.25], [16.99, -13.69, 7.77], [12.25, -24.52, 12.25], [10.68, -23.01, 10.75], [9.21, -9.2, 0.0], [7.68, -7.66, -1.54], [6.12, -15.36, 3.1], [4.61, -13.82, 1.55], [9.17, -12.23, 3.1], [7.66, -10.72, 1.54], [12.28, -9.19, 3.05], [10.73, -7.66, 1.53], [6.02, -18.5, 6.24], [4.6, -16.9, 4.64], [9.15, -15.33, 6.21], [7.66, -13.81, 4.61], [12.25, -12.27, 6.16], [10.76, -10.73, 4.59], [15.34, -9.2, 6.13], [13.8, -7.66, 4.6], [9.04, -18.49, 9.34], [7.64, -16.93, 7.68], [12.21, -15.32, 9.26], [10.72, -13.8, 7.69], [15.31, -12.24, 9.24], [13.8, -10.73, 7.67], [9.14, -21.37, 12.2], [7.42, -20.17, 10.59], [12.27, -18.4, 12.28], [10.7, -16.92, 10.74], [3.07, -12.27, 3.07], [1.52, -10.74, 1.55], [6.14, -9.19, 3.08], [4.59, -7.65, 1.56], [9.21, -6.14, 3.08], [7.68, -4.59, 1.56], [3.06, -15.35, 6.12], [1.53, -13.8, 4.6], [6.13, -12.27, 6.14], [4.6, -10.74, 4.6], [9.22, -9.19, 6.12], [7.66, -7.66, 4.61], [6.12, -15.37, 9.21], [4.6, -13.83, 7.66], [9.18, -12.24, 9.22], [7.68, -10.73, 7.65], [12.25, -9.19, 9.19], [10.72, -7.66, 7.67], [6.22, -18.46, 12.21], [4.6, -16.92, 10.73], [9.21, -15.35, 12.28], [7.68, -13.83, 10.72], [12.27, -12.25, 12.28], [10.74, -10.73, 10.74], [9.22, -18.39, 15.32], [7.66, -16.88, 13.79], [3.09, -6.11, 3.11], [1.54, -4.61, 1.56], [6.13, -3.07, 3.1], [4.61, -1.53, 1.56], [-0.01, -12.27, 6.13], [-1.54, -10.74, 4.59], [3.07, -9.2, 6.13], [1.53, -7.66, 4.6], [6.22, -6.08, 6.2], [4.61, -4.59, 4.65], [0.0, -15.34, 9.19], [-1.54, -13.8, 7.67], [3.04, -12.31, 9.17], [1.53, -10.73, 7.66], [6.17, -9.14, 9.15], [4.6, -7.65, 7.62], [9.14, -6.07, 9.1], [7.4, -4.47, 7.93], [3.09, -15.37, 12.25], [1.53, -13.82, 10.75], [6.18, -12.3, 12.28], [4.71, -10.83, 10.61], [9.21, -9.18, 12.25], [7.7, -7.65, 10.72], [6.13, -15.35, 15.33], [4.6, -13.81, 13.79], [9.21, -12.27, 15.34], [7.68, -10.73, 13.79], [6.12, -18.41, 18.39], [4.59, -16.87, 16.87], [3.06, 0.02, 3.07], [1.52, 1.54, 1.54], [0.01, -6.11, 6.13], [-1.53, -4.6, 4.59], [3.15, -2.95, 6.19], [1.55, -1.54, 4.6], [-3.09, -12.28, 9.18], [-4.59, -10.71, 7.65], [-0.02, -9.22, 9.19], [-1.52, -7.65, 7.66], [3.24, -5.94, 9.15], [1.56, -4.57, 7.62], [-0.06, -12.32, 12.26], [-1.55, -10.75, 10.73], [3.22, -9.31, 12.12], [1.59, -7.6, 10.62], [0.0, -15.35, 15.33], [-1.57, -13.8, 13.86], [3.11, -12.31, 15.38], [1.54, -10.8, 13.79], [3.07, -15.33, 18.41], [1.52, -13.81, 16.88], [-3.1, -6.16, 9.18], [-4.61, -4.61, 7.65], [-3.12, -9.27, 12.26], [-4.61, -7.68, 10.75], [-3.23, -12.41, 15.44], [-4.62, -10.75, 13.87]]}}, "notes_on_the_results": {"doubts": ["At 14.3 eV a Ga–Sb distance fell to 1.76 Å, where these PAW files put two free atoms' energy 0.5 eV (3% of the kick) under that with all electrons.", "At 15.7 eV a Ga–Sb distance fell to 1.74 Å, where these PAW files put two free atoms' energy 0.6 eV (4% of the kick) under that with all electrons."]}, "run_times": ["r²SCAN relaxation of the crystal's own cell in VASP (2 atoms): 38 s on 16 vCPUs (AMD EPYC).", "r²SCAN relaxation in VASP (144 atoms): 487 s on 32 vCPUs (AMD EPYC).", "a leg of a r²SCAN trajectory in VASP, 13 runs (144 atoms): 633 to 3,936 s each on 32 vCPUs (AMD EPYC, Intel Xeon).", "r²SCAN relaxation after a trajectory, in VASP, 3 runs (144 atoms): 517 to 702 s each on 32 vCPUs (AMD EPYC, Intel Xeon).", "single points in VASP (r²SCAN, PBEsol, RPBE), 3 runs (144 atoms): 171 to 197 s each on 32 vCPUs (AMD EPYC).", "single point in VASP (r²SCAN), 4 runs (144 atoms): 243 to 488 s each on 32 vCPUs (AMD EPYC, Intel Xeon).", "single points in VASP (r²SCAN, HSE06), 3 runs (144 atoms): 1,754 to 3,091 s each on 32 vCPUs (AMD EPYC, Intel Xeon).", "r²SCAN single point in VASP, with Bader's charges by critic2 (144 atoms): 167 s on 32 vCPUs (Intel Xeon)."]}